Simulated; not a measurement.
{"formula": "Ag2SnTe2S", "space_group": "Cmc2_1", "property": "point defect", "of": {"defect": "N on Te's site"}, "method": {"name": "HSE06 supercell at one k-point, with the atoms held where r²SCAN+rVV10 left them after a search in PBEsol, and corrected for its size", "program": "VASP 6.6.1, with our DFT code for the band gap and the permittivities, and pydefect 0.10.1 for the correction"}, "notes": ["Charges from +1 to −1 were calculated, in a supercell of 48 atoms whose images lie 10.3 Å apart. There, at one mean-value k-point, away from Γ, VASP relaxed nine defect structures with PBEsol, and then, with r²SCAN+rVV10, the best at each charge that the defect held. A relaxation stops, often at its first step in the second functional, once it is predicted to gain under 4 meV more in the first or 8 meV in the second, and that gain is counted. One that runs out of steps may have up to 50 meV left. The size correction (after Kumagai and Oba) uses a static permittivity of 12.3 to 13.9 by axis, from our DFT code's perturbation theory with r²SCAN. That functional gives this crystal a direct gap of only 0.28 eV, so the permittivity is a rough one, from a coarse k-mesh that avoids the points of high symmetry.", "Only the nearest neighbours are listed, so longer bonds may be left out.", "The remaining notes are on the crystal's structure and ground state.", "r²SCAN+rVV10 puts Cu's and Ag's filled d levels too high, so such a compound's gap is typically 0.6 to 1.1 eV too narrow, and can close."], "values": {"host_band_gap_eV": 0.59, "stable_charges": [0, -1], "transition_levels": [{"charges": "0/-1", "above_valence_band_eV": 0.15, "below_conduction_band_eV": 0.44}]}, "structure": {"cell": {"a": 13.343, "b": 7.507, "c": 7.085}, "sites": [["Ag", "8b", 0.1448, 0.1743, 0], ["Sn", "4a", 0, 0.3425, 0.4975], ["Te", "8b", 0.1694, 0.1762, 0.6142], ["S", "4a", 0, 0.3503, 0.1368]], "relaxed_in": "r²SCAN+rVV10", "starting_structure": "a calculated one from the Alexandria database"}, "ground_state": {"method": "r²SCAN+rVV10", "program": "our DFT code", "energy_above_hull_meV_per_atom": 72, "magnetic_order": "none"}, "notes_on_the_results": {"notes": ["VASP then ran HSE06 on two of the defect's structures and on the perfect cell, with the atoms held. Those are the states that were stable in r²SCAN or might become so, and the hybrid hasn't tested any other charge. The valence-band top is the perfect cell's highest level, moved by r²SCAN's step from its k-point to the true top, and the gap of 0.6 eV is HSE06's by our DFT code. These values leave out spin–orbit coupling, which narrows the ground state's gap by 0.04 eV.", "As the Fermi level rises through the gap, the defect's charge goes from 0 to −1. (0/−1) lies 0.15 eV above the valence-band top and 0.44 eV below the conduction-band bottom. No positive state was found to be stable in the gap.", "Counting from the valence-band top, the study from r²SCAN+rVV10's energies, in the same gap, has (0/−1) at 0.28 eV.", "At a charge of −1, it has 1 Sn at 1.98 Å and 3 Ag at 2.15 to 2.22 Å, where Te had 1 Sn at 2.71 Å and 3 Ag at 2.75 to 2.84 Å, and lies 0.5 Å off the site, and one Ag atom has moved 1.2 Å towards the defect's site. At a charge of 0, with one unpaired electron and 31% of the atoms' spin on one N, it has 1 Sn at 2.00 Å and 3 Ag at 2.15 to 2.18 Å, where Te had 1 Sn at 2.71 Å and 3 Ag at 2.75 to 2.84 Å, and lies 0.4 Å off the site, and 3 Ag atoms have moved 0.9 to 1.1 Å towards the defect's site."], "on_the_method": {"known_error": "Only two deep acceptors' levels were checked, which were 0.06 and 0.13 eV deeper than measured."}}, "run_times": {"this_property": ["Our DFT code, r²SCAN single point, 2 runs (12 atoms): 15 s (36 k-points) and 29 s (120 k-points) on 4 vCPUs (AMD EPYC).", "Our DFT code, r²SCAN single point with band energies (12 atoms, 72 k-points, bands at 85 k-points): 23 s on 16 vCPUs (AMD EPYC).", "Our DFT code, r²SCAN single point with band energies, 2 runs (12 atoms, 72 k-points): 23 s (bands at 4 k-points) and 27 s (bands at 12 k-points) on 4 vCPUs (AMD EPYC).", "Our DFT code, HSE06 single point with band energies, 2 runs (12 atoms, 48 k-points): 3.9 min (bands at 3 k-points) and 4.5 min (bands at 4 k-points) on 16 vCPUs (AMD EPYC).", "Our DFT code, HSE06 single point (12 atoms, 48 k-points): 3.8 min on 16 vCPUs (AMD EPYC).", "Our DFT code, r²SCAN single point with band energies (12 atoms, 64 k-points, bands at 4 k-points): 20 s on 4 vCPUs (AMD EPYC).", "Our DFT code, r²SCAN DFPT permittivity and Born charges with their ground state (12 atoms, 3×3×3 k-mesh): 4.3 min on 16 vCPUs (AMD EPYC).", "Our DFT code, r²SCAN DFPT Γ-point phonons with their ground state (12 atoms, 3×3×3 k-mesh): 34 min on 16 vCPUs (AMD EPYC).", "pydefect, finite-size charge corrections, 10 runs: 2 to 3 s each on 4 vCPUs (AMD EPYC), summing to 29 s.", "Its runs, timed or not, include those on the perfect crystal, and the semilocal search for the defect's structures."]}}